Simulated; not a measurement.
{"material": "amorphous Tm₀.₈Y₀.₂O₁.₅ on monolayer WS₂", "family": "amorphous insulators on monolayer channels", "design": {"channel": "WS2", "host": "Tm", "guest": "Y", "share": 0.2, "nitrogen": 0}, "what": "one periodic stack of amorphous Tm₀.₈Y₀.₂O₁.₅ and monolayer WS₂, with two interfaces", "formula": "Tm35W12Y9H8O70S24", "method": "A stack is periodic, with one perfect trigonal prismatic sheet of 12 formula units between the two faces of a film of the insulator. The film was melted and quenched alone by the learned potential PET-MAD, with every mass set to 25 u, and four hydrogens on each face, which extra anions balance (two H₂O in an oxide). Restraints kept it within 21 Å, the anions apart, and each hydrogen on an anion near its face. That potential, with D3's dispersion, laid the sheet on the film and set the stack's height. Then r²SCAN+rVV10 relaxed its atoms for up to about eight steps at Γ, and r²SCAN at one other k-point lined up the sheet and the film's middle by the potentials at their atoms. The insulator's edges are medians over 6 cells of the glass alone, which PET-MAD quenched and r²SCAN relaxed. They are from PBE0 with 1/ε∞ of exact exchange, in one snapshot of PET-MAD's zero-point and 300 K vibrations. The sheet is cut from the 2H crystal, as r²SCAN+rVV10 relaxes that. Its edges are the free sheet's in HSE06, each moved as spin–orbit coupling moves r²SCAN's. The code is our DFT code, but for the crystal, the spin–orbit shifts and the glass's ε∞, which are VASP's.", "check_against_measurements": {"summary": "This method failed its check, against 20 barriers for holes by photoemission on MoS₂ and WS₂ of one or more layers. A change of insulator was 1.31 eV off (root mean square), where 0.5 was allowed and predicting no change gives 1.28. The values were 1.0 eV off, and the worst, one each of TiO₂ and ZnO, 2.5 eV. Three changes of channel on silica were 0.95 eV off, against 0.57. Six conduction edges by internal photoemission were from 0.4 eV too low to 1.4 eV too high. These figures are from before hydrogen was tethered to the anions in the melt. The channel's gap, which the barrier for electrons subtracts, is unchecked, as are the density, the permittivity and the bonds.", "properties": {}}, "known_limit": "Where our DFT code holds a lanthanide's 4f shell in the core, it uses pslibrary's PAW files with an added f projector. That projector was set by agreement with VASP, so a repeat in VASP isn't wholly independent.", "caveats": ["The barriers rest on the dipoles of the film's faces, which the potential and the assumed amount of hydrogen set, and the standard errors leave that out. The potential feels no long-range field, and nothing keeps a film unpolarised. So a stack's barriers are for the film's middle, between faces whose own can differ by 2 eV. An insulator that is grown on a sheet may meet it quite differently, and its screening of the sheet's gap isn't included.", "A stack has a gap if r²SCAN gives it over 0.3 eV at its one k-point. The others are averaged in, and the mean is unsound if they are the majority.", "The learned potential treated Tm as Lu. DFT has Tm with its 4f shell in the core, so the edges leave out any 4f levels.", "By our own rule, a cell is partly crystallised if its cations' strongest Bragg peak is over half a perfect crystal's. Glassy ones have 0.15 to 0.4 of it, and some lie between.", "The hybrid's gaps of these glasses can miss those of real films by about 2 eV either way. Silica's is 9.9 eV against a measured 8.9 (Afanas'ev and Stesmans, 2000).", "The quick quench leaves defects in some films, such as molecules of water, or silicon with under four anions."], "this_stack": {"electron_barrier_ev": 3.084, "hole_barrier_ev": 0.525, "r2scan_gap_at_one_k_point_ev": 1.344}, "mean_of_all_stacks": {"electron_barrier_ev": 3.063, "hole_barrier_ev": 0.546, "percent_with_a_gap": 100.0}, "partly_crystallised": false, "strongest_bragg_peak_of_the_cations": 0.327, "closest_pair_across_without_hydrogen": {"atoms": "S–O", "angstrom": 2.64}, "hydrogens_on_no_anion": 0, "oxygens_with_two_or_more_hydrogens": 0, "quench_ps": 15.0, "structure_from_learned_potential": {"lattice_angstrom": [[10.97, 0.0, 0.0], [-5.485, 9.5, 0.0], [0.0, 0.0, 23.635]], "sites_fractional": [["W", 0.1763, 0.6914, 0.0616], ["S", 0.8437, 0.3588, 0.9942], ["S", 0.8432, 0.3597, 0.1251], ["W", 0.3435, 0.0266, 0.0614], ["S", 0.011, 0.6939, 0.9962], ["S", 0.0109, 0.6913, 0.1281], ["W", 0.1777, 0.1922, 0.0636], ["S", 0.8429, 0.8575, 0.997], ["S", 0.843, 0.8575, 0.1292], ["W", 0.3432, 0.525, 0.0622], ["S", 0.0106, 0.191, 0.9981], ["S", 0.0093, 0.1931, 0.1287], ["W", 0.5108, 0.8574, 0.0623], ["S", 0.1776, 0.5257, 0.9953], ["S", 0.1743, 0.5238, 0.127], ["W", 0.511, 0.36, 0.0615], ["S", 0.1756, 0.0263, 0.9968], ["S", 0.1775, 0.0249, 0.1288], ["W", 0.6766, 0.6909, 0.0625], ["S", 0.3418, 0.3575, 0.9965], ["S", 0.3449, 0.36, 0.1293], ["W", 0.8423, 0.0234, 0.0632], ["S", 0.5097, 0.6908, 0.996], ["S", 0.5096, 0.6911, 0.1285], ["W", 0.677, 0.1906, 0.0601], ["S", 0.3452, 0.8588, 0.9966], ["S", 0.343, 0.8601, 0.1268], ["W", 0.843, 0.5264, 0.0609], ["S", 0.5096, 0.1918, 0.9948], ["S", 0.5132, 0.1937, 0.1259], ["W", 0.01, 0.8586, 0.0628], ["S", 0.6765, 0.5263, 0.9949], ["S", 0.6778, 0.5251, 0.1281], ["W", 0.01, 0.3592, 0.061], ["S", 0.6774, 0.0221, 0.9956], ["S", 0.6748, 0.0246, 0.1277], ["O", 0.1704, 0.3756, 0.4786], ["Tm", 0.7653, 0.3141, 0.3849], ["O", 0.1729, 0.1538, 0.7814], ["Tm", 0.2862, 0.8326, 0.2503], ["O", 0.433, 0.3093, 0.7054], ["O", 0.9309, 0.0616, 0.4381], ["O", 0.9577, 0.7095, 0.8619], ["O", 0.6605, 0.0873, 0.5676], ["O", 0.2136, 0.288, 0.2942], ["O", 0.4012, 0.6474, 0.715], ["O", 0.7095, 0.1827, 0.4616], ["Tm", 0.0058, 0.8384, 0.6329], ["Tm", 0.8173, 0.2943, 0.8115], ["O", 0.9694, 0.1253, 0.5478], ["O", 0.7097, 0.3346, 0.6295], ["O", 0.4655, 0.2262, 0.5221], ["Tm", 0.6534, 0.4679, 0.6771], ["O", 0.1401, 0.0503, 0.6646], ["Tm", 0.6632, 0.6501, 0.5512], ["O", 0.5718, 0.5823, 0.6331], ["O", 0.7592, 0.1202, 0.3387], ["Tm", 0.8847, 0.5988, 0.4638], ["O", 0.3136, 0.677, 0.2234], ["O", 0.2143, 0.6758, 0.4365], ["O", 0.367, 0.791, 0.8313], ["Tm", 0.6354, 0.7696, 0.7002], ["Tm", 0.4644, 0.6786, 0.8083], ["O", 0.6564, 0.1953, 0.7517], ["O", 0.3468, 0.4532, 0.8205], ["O", 0.3999, 0.9667, 0.4411], ["Y", 0.3484, 0.4552, 0.6651], ["O", 0.9591, 0.376, 0.5557], ["Tm", 0.7742, 0.6789, 0.8177], ["O", 0.0236, 0.8209, 0.4397], ["O", 0.2775, 0.2983, 0.5899], ["Y", 0.2899, 0.0599, 0.7274], ["O", 0.4053, 0.0262, 0.6562], ["Tm", 0.6083, 0.1125, 0.2808], ["O", 0.8734, 0.1518, 0.6569], ["O", 0.1351, 0.3219, 0.6999], ["Tm", 0.3206, 0.1266, 0.598], ["O", 0.022, 0.3073, 0.3757], ["O", 0.2376, 0.5319, 0.604], ["O", 0.2168, 0.1323, 0.4651], ["O", 0.2509, 0.0774, 0.3572], ["Tm", 0.0134, 0.9801, 0.501], ["O", 0.8777, 0.8211, 0.5599], ["O", 0.5263, 0.486, 0.2923], ["O", 0.5072, 0.5493, 0.4881], ["O", 0.8051, 0.1967, 0.2338], ["O", 0.398, 0.0945, 0.2446], ["Tm", 0.9811, 0.0765, 0.7189], ["O", 0.6543, 0.8334, 0.5305], ["Tm", 0.4145, 0.1629, 0.4253], ["Tm", 0.9407, 0.2507, 0.4756], ["Y", 0.0542, 0.8802, 0.347], ["Tm", 0.3825, 0.8095, 0.378], ["O", 0.0975, 0.4463, 0.2728], ["Tm", 0.1358, 0.3467, 0.7884], ["Y", 0.5264, 0.5879, 0.3977], ["O", 0.9433, 0.4492, 0.441], ["O", 0.0401, 0.4749, 0.8106], ["O", 0.1519, 0.8594, 0.7697], ["Y", 0.7534, 0.5699, 0.3145], ["O", 0.6232, 0.5753, 0.7532], ["Y", 0.6494, 0.12, 0.6638], ["Tm", 0.0603, 0.2917, 0.6084], ["Tm", 0.1486, 0.7072, 0.8241], ["O", 0.9778, 0.0353, 0.3283], ["O", 0.3852, 0.345, 0.3989], ["O", 0.6544, 0.7458, 0.8588], ["O", 0.3435, 0.5974, 0.3522], ["O", 0.1796, 0.7642, 0.3281], ["O", 0.4002, 0.1229, 0.812], ["Y", 0.459, 0.3444, 0.7979], ["O", 0.5825, 0.8882, 0.6474], ["O", 0.5563, 0.2214, 0.3442], ["O", 0.845, 0.8914, 0.6678], ["O", 0.9789, 0.0311, 0.8889], ["Tm", 0.1027, 0.9714, 0.8362], ["Tm", 0.9398, 0.5407, 0.6035], ["O", 0.1988, 0.8767, 0.8898], ["Y", 0.3373, 0.7665, 0.6359], ["Tm", 0.1489, 0.2073, 0.389], ["O", 0.7524, 0.7409, 0.3626], ["O", 0.6935, 0.1105, 0.8611], ["O", 0.943, 0.7541, 0.2674], ["Tm", 0.3912, 0.2598, 0.305], ["O", 0.7088, 0.4834, 0.4051], ["O", 0.8986, 0.8946, 0.7881], ["O", 0.8888, 0.4776, 0.3256], ["Tm", 0.5188, 0.0138, 0.809], ["Tm", 0.6809, 0.2819, 0.5386], ["O", 0.1233, 0.7226, 0.6406], ["O", 0.8518, 0.6282, 0.6601], ["O", 0.3527, 0.797, 0.5411], ["Tm", 0.5551, 0.9371, 0.4981], ["Tm", 0.2113, 0.8449, 0.4916], ["O", 0.9194, 0.1749, 0.7899], ["Tm", 0.7766, 0.9477, 0.3769], ["Tm", 0.7838, 0.9736, 0.5942], ["Tm", 0.0926, 0.5314, 0.3648], ["O", 0.7622, 0.5133, 0.5377], ["Tm", 0.3389, 0.345, 0.5025], ["Tm", 0.1826, 0.562, 0.516], ["O", 0.5687, 0.8309, 0.4161], ["O", 0.6229, 0.8939, 0.7717], ["O", 0.1647, 0.9545, 0.557], ["Tm", 0.9731, 0.2181, 0.2919], ["Tm", 0.7861, 0.9766, 0.8406], ["O", 0.4699, 0.9069, 0.2972], ["O", 0.6879, 0.4322, 0.8387], ["O", 0.049, 0.6527, 0.5286], ["Y", 0.3347, 0.5212, 0.2674], ["H", 0.8275, 0.2495, 0.1991], ["H", 0.3989, 0.1187, 0.2051], ["H", 0.9161, 0.8013, 0.2399], ["H", 0.0646, 0.494, 0.2486], ["H", 0.6883, 0.4248, 0.8794], ["H", 0.9719, 0.7141, 0.9024], ["H", 0.294, 0.9272, 0.9032], ["H", 0.0063, 0.0857, 0.9231]]}, "structure_after_r2scan": {"lattice_angstrom": [[10.97, 0.0, 0.0], [-5.485, 9.5, 0.0], [0.0, 0.0, 23.635]], "sites_fractional": [["W", 0.179, 0.7084, 0.0595], ["S", 0.8453, 0.3772, 0.9918], ["S", 0.8456, 0.3776, 0.1239], ["W", 0.346, 0.0439, 0.0592], ["S", 0.0129, 0.7111, 0.9944], ["S", 0.0126, 0.7092, 0.1263], ["W", 0.1796, 0.2103, 0.0602], ["S", 0.8446, 0.875, 0.994], ["S", 0.8449, 0.8757, 0.1269], ["W", 0.3449, 0.5435, 0.0594], ["S", 0.0121, 0.2101, 0.9944], ["S", 0.0126, 0.2113, 0.1261], ["W", 0.513, 0.8749, 0.0601], ["S", 0.1798, 0.5442, 0.9918], ["S", 0.1779, 0.542, 0.1256], ["W", 0.513, 0.3778, 0.0589], ["S", 0.1791, 0.0438, 0.9936], ["S", 0.1797, 0.0438, 0.1265], ["W", 0.6782, 0.7092, 0.0598], ["S", 0.3449, 0.3762, 0.993], ["S", 0.3468, 0.3778, 0.1263], ["W", 0.8448, 0.0419, 0.0602], ["S", 0.5122, 0.7093, 0.9928], ["S", 0.5113, 0.708, 0.1264], ["W", 0.6792, 0.2085, 0.0582], ["S", 0.3477, 0.8761, 0.9942], ["S", 0.3452, 0.8762, 0.1256], ["W", 0.845, 0.5438, 0.0591], ["S", 0.5122, 0.2099, 0.9921], ["S", 0.5155, 0.2124, 0.1243], ["W", 0.0127, 0.8774, 0.0602], ["S", 0.6791, 0.5445, 0.9923], ["S", 0.6788, 0.5429, 0.126], ["W", 0.0131, 0.3782, 0.0585], ["S", 0.679, 0.0402, 0.993], ["S", 0.6773, 0.0419, 0.1258], ["O", 0.1672, 0.3678, 0.4759], ["Tm", 0.7705, 0.3053, 0.3834], ["O", 0.1792, 0.1574, 0.7834], ["Tm", 0.2856, 0.8236, 0.2495], ["O", 0.43, 0.3023, 0.7085], ["O", 0.9295, 0.0554, 0.4381], ["O", 0.956, 0.6923, 0.8632], ["O", 0.662, 0.0819, 0.5679], ["O", 0.2106, 0.2832, 0.2928], ["O", 0.3975, 0.6371, 0.7195], ["O", 0.706, 0.1779, 0.461], ["Tm", 0.0048, 0.833, 0.6343], ["Tm", 0.8145, 0.2901, 0.8104], ["O", 0.9687, 0.1195, 0.5487], ["O", 0.7046, 0.3272, 0.6304], ["O", 0.4627, 0.2204, 0.5226], ["Tm", 0.6517, 0.46, 0.6807], ["O", 0.1412, 0.0447, 0.6675], ["Tm", 0.6603, 0.6415, 0.5532], ["O", 0.5714, 0.5763, 0.6361], ["O", 0.7565, 0.1084, 0.3354], ["Tm", 0.883, 0.5921, 0.4637], ["O", 0.3223, 0.6734, 0.2171], ["O", 0.2153, 0.6738, 0.4365], ["O", 0.3664, 0.7833, 0.8354], ["Tm", 0.6328, 0.764, 0.7023], ["Tm", 0.4668, 0.6709, 0.8118], ["O", 0.647, 0.1846, 0.7528], ["O", 0.3445, 0.4467, 0.8271], ["O", 0.4004, 0.963, 0.441], ["Y", 0.3473, 0.4511, 0.666], ["O", 0.958, 0.3707, 0.5561], ["Tm", 0.7786, 0.6749, 0.8176], ["O", 0.0224, 0.8156, 0.4395], ["O", 0.2752, 0.2928, 0.5915], ["Y", 0.2953, 0.0572, 0.7279], ["O", 0.4049, 0.02, 0.6569], ["Tm", 0.6079, 0.1055, 0.2787], ["O", 0.8719, 0.1452, 0.6587], ["O", 0.1349, 0.3146, 0.7007], ["Tm", 0.3209, 0.1217, 0.5996], ["O", 0.0119, 0.297, 0.3744], ["O", 0.2367, 0.5268, 0.6045], ["O", 0.2171, 0.1257, 0.4645], ["O", 0.2529, 0.0726, 0.357], ["Tm", 0.0124, 0.9747, 0.5016], ["O", 0.875, 0.8159, 0.5614], ["O", 0.5224, 0.4796, 0.2898], ["O", 0.5057, 0.5394, 0.4889], ["O", 0.8087, 0.2013, 0.2307], ["O", 0.3908, 0.0789, 0.2421], ["Tm", 0.9827, 0.0721, 0.7199], ["O", 0.6474, 0.8236, 0.5331], ["Tm", 0.4223, 0.1635, 0.4254], ["Tm", 0.9364, 0.2414, 0.4774], ["Y", 0.0591, 0.8742, 0.3483], ["Tm", 0.3843, 0.8074, 0.3783], ["O", 0.0956, 0.4418, 0.2714], ["Tm", 0.1379, 0.3458, 0.7888], ["Y", 0.5232, 0.5801, 0.3992], ["O", 0.9455, 0.4441, 0.4416], ["O", 0.0372, 0.4702, 0.8098], ["O", 0.1552, 0.8574, 0.771], ["Y", 0.7486, 0.5587, 0.3162], ["O", 0.6158, 0.5706, 0.7569], ["Y", 0.6483, 0.1132, 0.6641], ["Tm", 0.059, 0.2862, 0.6097], ["Tm", 0.1476, 0.701, 0.8239], ["O", 0.9775, 0.0269, 0.3278], ["O", 0.3845, 0.3388, 0.396], ["O", 0.6624, 0.7426, 0.8618], ["O", 0.3397, 0.5912, 0.3525], ["O", 0.1804, 0.7559, 0.3271], ["O", 0.3895, 0.1108, 0.8171], ["Y", 0.4508, 0.3348, 0.8012], ["O", 0.5795, 0.8818, 0.6495], ["O", 0.5605, 0.2189, 0.3402], ["O", 0.8437, 0.8852, 0.6704], ["O", 0.9872, 0.0351, 0.8921], ["Tm", 0.1127, 0.9762, 0.8364], ["Tm", 0.938, 0.5358, 0.6034], ["O", 0.1959, 0.8698, 0.8924], ["Y", 0.3349, 0.7614, 0.6349], ["Tm", 0.1473, 0.2024, 0.3898], ["O", 0.7463, 0.7284, 0.3643], ["O", 0.6947, 0.1079, 0.8622], ["O", 0.936, 0.7487, 0.2695], ["Tm", 0.3886, 0.2527, 0.3042], ["O", 0.7048, 0.4676, 0.4053], ["O", 0.9057, 0.8939, 0.7912], ["O", 0.8933, 0.4768, 0.3254], ["Tm", 0.5159, 0.0055, 0.8116], ["Tm", 0.6786, 0.2767, 0.5391], ["O", 0.1225, 0.7179, 0.6406], ["O", 0.8511, 0.6205, 0.6635], ["O", 0.35, 0.7919, 0.5412], ["Tm", 0.5542, 0.9313, 0.4988], ["Tm", 0.2113, 0.843, 0.4923], ["O", 0.9212, 0.1722, 0.7917], ["Tm", 0.7761, 0.9389, 0.3766], ["Tm", 0.7824, 0.9658, 0.5956], ["Tm", 0.0953, 0.5257, 0.3667], ["O", 0.763, 0.509, 0.5389], ["Tm", 0.3342, 0.3365, 0.5039], ["Tm", 0.1797, 0.5559, 0.5153], ["O", 0.5683, 0.8235, 0.4167], ["O", 0.6233, 0.8874, 0.7756], ["O", 0.1627, 0.9506, 0.5588], ["Tm", 0.9732, 0.211, 0.291], ["Tm", 0.7904, 0.9745, 0.8417], ["O", 0.469, 0.8982, 0.2953], ["O", 0.6882, 0.4229, 0.837], ["O", 0.0479, 0.6484, 0.5283], ["Y", 0.3323, 0.5157, 0.269], ["H", 0.8408, 0.2761, 0.2034], ["H", 0.3847, 0.104, 0.2035], ["H", 0.9051, 0.808, 0.2518], ["H", 0.0425, 0.4835, 0.2571], ["H", 0.6983, 0.4208, 0.8775], ["H", 0.9791, 0.711, 0.9028], ["H", 0.2958, 0.924, 0.8983], ["H", 0.0299, 0.1203, 0.9141]]}, "definitions": "The barrier for holes is the channel's valence edge less the insulator's, and that for electrons is the insulator's conduction edge less the channel's. By our own rule, the glass's valence edge passes over one filled level for every 20 anions, which in oxides usually puts it 0.2 to 0.7 eV under the highest, and with nitrogen can put it further. Its conduction edge passes over up to as many empty levels that are spread over fewer than ten atoms.", "run_times": ["r²SCAN and HSE06 on the channel in our DFT code, 2 runs (3 to 12 atoms): 22 to 28 s each on 16 vCPUs (AMD EPYC, Intel Xeon).", "melt, quench and vibrations of the glass with PET-MAD, 6 runs (100 atoms): 1,908 to 2,593 s each on 4 vCPUs (AMD EPYC).", "r²SCAN relaxation of the glass in our DFT code, 6 runs (100 atoms): 196 to 420 s each on 16 vCPUs (AMD EPYC).", "levels of the glass in our DFT code, once with HSE06 and twice with dielectric-dependent PBE0, 6 runs (100 atoms): 284 to 430 s each on 16 vCPUs (AMD EPYC, Intel Xeon).", "melt and quench of the film with PET-MAD, 16 runs (122 atoms): 1,305 to 2,441 s each on 4 vCPUs (AMD EPYC).", "relaxation of the sheet on the film with PET-MAD and D3, 16 runs (158 atoms): 362 to 677 s each on 4 vCPUs (AMD EPYC, Intel Xeon).", "r²SCAN+rVV10 relaxation of the stack in our DFT code, 16 runs (158 atoms): 66 to 183 s each on 16 vCPUs (AMD EPYC, Intel Xeon)."]}